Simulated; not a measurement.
{"formula": "Sr3Ga2P4", "space_group": "Pnnm", "property": "Seebeck coefficient against doping and temperature", "of": {"carriers": "electrons"}, "method": {"name": "Boltzmann equation at a constant relaxation time, on HSE06's bands with spin–orbit coupling, as our own script fitted them to its levels and r²SCAN's", "program": "The DFT code and BoltzTraP2 26.3.1", "known_error": "In our tests on 16 doped crystals with gaps under 1 eV in r²SCAN, it missed 66 measured coefficients by 20 μV/K in the median, and nine in ten by under 70. Our checks add no k-points between the lines that a note describes, so a value can occasionally be off by several times what they show, above all where many bands cross near an edge, as in a supercell."}, "notes": ["Each mass is that of one parabolic band with as many electrons and the same conductivity or Seebeck coefficient.", "While one sign of carrier conducts, the coefficient depends on how the relaxation time changes with energy, and not on its length. The second set of values has scattering in proportion to the density of states, which in doped crystals missed measurements by more, nearly always falling short, and sometimes had the wrong sign.", "The highest power factor is sought among the dopings of 10¹⁷ to 10²¹ per cm³ that give the coefficient the carriers' own sign, and leave the Fermi level within 0.5 eV of the gap.", "Doping only moves the Fermi level in the static crystal's bands, which is crude at 10²¹ per cm³. Phonon drag and polarons are left out, and whether the crystal can be so doped or so heated isn't calculated."], "caution": "Some of these results are doubtful; see the notes after them.", "values": {"net_doping_per_cm3": [1e+18, 1e+19, 1e+20, 1e+21], "seebeck_coefficient_microvolt_per_K": {"300 K": [-485, -290, -118, -16], "600 K": [-568, -370, -179, -29], "900 K": [-606, -411, -216, -42]}, "seebeck_coefficient_with_scattering_by_density_of_states_microvolt_per_K": {"300 K": [-429, -238, -93, -17], "600 K": [-530, -334, -154, -34], "900 K": [-578, -384, -194, -44]}, "seebeck_coefficient_by_axis_microvolt_per_K": {"a": {"300 K": [-486, -291, -112, 15], "600 K": [-559, -361, -167, 14], "900 K": [-590, -394, -196, 3]}, "b": {"300 K": [-467, -272, -104, 9], "600 K": [-551, -354, -166, null], "900 K": [-581, -393, -198, null]}, "c": {"300 K": [-486, -292, -119, -19], "600 K": [-570, -373, -181, -33], "900 K": [-610, -414, -219, -46]}}, "conductivity_over_relaxation_time_1e18_per_ohm_m_s": {"300 K": [0.083, 0.83, 7.9, 58], "600 K": [0.078, 0.77, 7.5, 56], "900 K": [0.073, 0.73, 7.1, 54]}, "conductivity_over_relaxation_time_by_axis_1e18_per_ohm_m_s": {"a": {"300 K": [0.025, 0.25, 2.4, 10], "600 K": [0.023, 0.23, 2.2, 9.4], "900 K": [0.02, 0.2, 1.9, 8.7]}, "b": {"300 K": [0.017, 0.17, 1.4, 6.6], "600 K": [0.014, 0.14, 1.3, 6.2], "900 K": [0.012, 0.12, 1.1, 5.8]}, "c": {"300 K": [0.21, 2.1, 20, 160], "600 K": [0.2, 2.0, 19, 150], "900 K": [0.19, 1.9, 18, 150]}}, "undoped_seebeck_coefficient_microvolt_per_K": {"600 K": -219, "900 K": -198}, "undoped_seebeck_coefficient_with_scattering_by_density_of_states_microvolt_per_K": {"600 K": -113, "900 K": -193}, "undoped_seebeck_coefficient_by_axis_microvolt_per_K": {"a": {"600 K": -648, "900 K": -343}, "b": {"600 K": 536, "900 K": 348}, "c": {"600 K": -300, "900 K": -263}}, "undoped_conductivity_over_relaxation_time_1e18_per_ohm_m_s": {"600 K": 7e-05, "900 K": 0.0059}, "undoped_conductivity_over_relaxation_time_by_axis_1e18_per_ohm_m_s": {"a": {"600 K": 1.6e-05, "900 K": 0.0014}, "b": {"600 K": 2.7e-05, "900 K": 0.0021}, "c": {"600 K": 0.00017, "900 K": 0.014}}, "undoped_carriers_of_each_sign_per_cm3": {"600 K": 530000000000000.0, "900 K": 5e+16}, "fermi_level_above_the_conduction_band_bottom_eV": {"300 K": [-0.08, -0.01, 0.07, 0.41], "600 K": [-0.21, -0.09, 0.05, 0.41], "900 K": [-0.37, -0.19, 0.01, 0.41]}, "conductivity_mass_in_electron_masses": {"300 K": [0.34, 0.34, 0.36, 0.49], "600 K": [0.36, 0.36, 0.38, 0.5], "900 K": [0.39, 0.39, 0.4, 0.52]}, "seebeck_mass_in_electron_masses": {"300 K": [0.94, 0.94, 0.95, 0.52], "600 K": [0.89, 0.89, 0.86, 0.48], "900 K": [0.82, 0.82, 0.79, 0.47]}, "highest_power_factor_over_relaxation_time_1e10_W_per_m_K2_s": {"300 K": 11, "600 K": 24, "900 K": 35}, "doping_at_that_power_factor_per_cm3": {"300 K": 7e+19, "600 K": 1e+20, "900 K": 2e+20}, "seebeck_coefficient_at_that_power_factor_microvolt_per_K": {"300 K": -144, "600 K": -164, "900 K": -168}, "gap_of_these_bands_eV": 1.2}, "structure": {"cell": {"a": 6.853, "b": 15.832, "c": 4.104}, "sites": [["Sr", "2a", 0, 0, 0], ["Sr", "4g", 0.297, 0.2006, 0], ["Ga", "4g", 0.1258, 0.4176, 0], ["P", "4g", 0.219, 0.5634, 0], ["P", "4g", 0.2601, 0.841, 0]], "relaxed_in": "r²SCAN+rVV10", "starting_structure": "a calculated one from the Open Quantum Materials Database"}, "ground_state": {"method": "r²SCAN+rVV10", "program": "dft", "energy_above_hull_meV_per_atom": 25, "magnetic_order": "none"}, "notes_on_the_results": {"notes": ["The bands are r²SCAN's, corrected by a fit to HSE06's own levels at 36 k-points. Near the edges the fit misses a point that is left out of it by about 4 meV, on average.", "The bands have a gap of 1.20 eV, against a gap of 0.80 eV in r²SCAN with spin–orbit coupling.", "The sums count the calculated bands' states within 1.2 eV of the band edges, with BoltzTraP2's limit on the Fermi function's argument (fd._FD_XMAX) set to 60. For the second set, our script finds the mean squared velocity at each energy in bins of 0.005 meV, on up to eight randomly shifted k-meshes.", "BoltzTraP2 interpolated the bands from 301 k-points that symmetry leaves distinct, and misses further points near the edges by about 1 meV. The crystal's lattice planes lie up to 15.8 Å apart, so each k-point near a band edge was put on a line of 16 across the zone, at right angles to those planes. As a check, the sums were repeated with lines of half as many, and with a Fourier series that is smoother from one line to the next, each time with other random shifts. That changes the given tables of Seebeck coefficients and conductivities by 5% or less, with a coefficient's size taken as at least 86 μV/K and at most 500. Any that it changes by over 5%, or doesn't give, is null, as is an axis's coefficient wherever its conductivity is. So is any mass or power factor that rests on one, or itself changes by over 10%, or whose best doping isn't settled.", "The undoped values hang on the gap, and the coefficient above all on the assumption that electrons and holes have the same relaxation time. At 600 and 900 K they hold only for a perfect crystal, since a real one's defects can outnumber so few carriers. At 300 K so few carriers cross the gap that they aren't given.", "The values without an axis are for grains of all orientations side by side. It can conduct under 5% as well along b as it does at best, so the coefficient there is of little use, and a few carriers of the other sign can set it.", "The remaining notes are on the crystal's structure and ground state.", "The crystal lies 25 meV per atom above another structure of this formula, one from the Materials Project in space group C2/c.", "At its size, the gap in r²SCAN+rVV10 is typically 20 to 40% too narrow, by our tests, and can be under half the real one."]}, "run_times": {"this_property": ["r²SCAN single point, 2 runs (18 atoms): 11 s (24 k-points) and 23 s (100 k-points) on 4 vCPUs (AMD EPYC).", "r²SCAN single point with band energies (18 atoms, 48 k-points, bands at 90 k-points): 19 s on 16 vCPUs (AMD EPYC).", "r²SCAN single point with band energies (18 atoms, 48 k-points, bands at 16 k-points): 23 s on 4 vCPUs (AMD EPYC).", "r²SCAN+SOC single point with band energies, 4 runs (18 atoms, 48 k-points): from 21 s (bands at 6 k-points) to 86 s (bands at 27 k-points) on 16 vCPUs, summing to 3.0 min.", "Gaussian-process model of a hybrid's correction to the bands, 3 runs: 1 s each on 4 vCPUs (Intel Xeon), summing to 3 s.", "HSE06+SOC single point with band energies, 3 runs (18 atoms, 12 k-points, light settings): from 96 s to 2.3 min (both of those: bands at 9 k-points) on 32 vCPUs (Intel Xeon), summing to 5.8 min.", "r²SCAN+SOC single point with band energies, 2 runs (18 atoms, 48 k-points, bands at 94 k-points): 79 s to 3.1 min each on 16 vCPUs (Intel Xeon).", "BoltzTraP2, band interpolation and Boltzmann transport, 3 runs (18 atoms, 13 bands): from 9 s (163 irreducible k-points) to 16 s (301 irreducible k-points) on 4 vCPUs (AMD EPYC), summing to 40 s.", "Together these used 5.3 vCPU-hours."]}}